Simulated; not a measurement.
{"step": "COOH* → CO* + OH*", "face": "δ-Ni₂Si(100)", "about": "Part of a network of reactions for the thermal atomic layer deposition of Ni2Si on itself. The slab was cut from the crystal at rev-vdW-DF2's lattice (a = 5.016, b = 3.715, c = 7.040 Å), and is 6.9 Å thick, with its lowest 44% of atoms held and Ni outermost. In rev-vdW-DF2 it had the lowest surface energy, by only 1 to 3%, of 57 endings of 9 low-index faces that aren't polar, each in its smallest cell, at chemical potentials midway between those of the film's equilibria with its two neighbouring solids. In rev-vdW-DF2's tests of this slab with Cl, CO and an adatom, a finer k-mesh than the energies' moved an energy of adsorption by up to 0.007 eV (0.5%), a wider cell (where the site was the same) by 0.009 eV (0.7%), and more held layers by 0.07 eV (5.0%), where the percentages are of those energies' mean size. The film is taken to be this form of the crystal, though it may grow in another, or be amorphous.", "method": "Plane-wave PAW DFT in our DFT code. rev-vdW-DF2 made the structures and vibrations, from starts that learned potentials proposed, and r²SCAN+rVV10, optB88-vdW and RPBE are single points on those structures. optB88-vdW is close kin to rev-vdW-DF2, so their agreement shows little, and RPBE has no dispersion, so it binds large fragments too weakly. A star marks what is adsorbed. Each fragment is alone in its cell on a clean face, where a film that grows is crowded and rough. Energies are electronic, with no zero-point energy unless they say so. The slab is Ni48Si24, with its lowest 32 atoms held, in a cell of 1.05 nm² by 22.5 Å, with a dipole correction. Its k-mesh is 2×2 shifted for structures and 3×3 for energies, which are extrapolated from a Gaussian smearing of 0.2 eV. Each energy had a search for lower electronic states. rev-vdW-DF2's also tested for a magnet, and the other methods have spin only where it found one. Wavenumbers are with the slab held still, so by the reduced mass the stretch of a bond to one of its atoms is too low, by up to about half where that atom is much the lighter. Reactants and products are each at their lowest found, and apart, from runs that aren't among those timed here. Atoms count as bonded within 1.22 times the sum of their covalent radii plus 0.1 Å, and hollows of different stacking aren't told apart.", "search": "The learned potential PET-MAD began 18 scans and 40 guesses with the bonds half made, and refined the lowest, which it also tried at 24 other places. Another learned potential climbed from 32 copies of the lowest tops. DFT tried 1 of the lowest paths, and a lower one may exist. Moves between sites and conformers are taken to be faster than the step. One calculator jumped between all these structures, which is the likely cause of any warning on its trajectory's energy.", "known_errors": ["Against 15 barriers of small molecules on Ru, Rh, Ir and NiAl, derived from measurements (three are those of functionals that match molecular beams, one of them RPBE), the mean absolute error was 0.41 eV (46% of the mean size) in rev-vdW-DF2, 0.50 (55%) in r²SCAN+rVV10, 0.35 (39%) in optB88-vdW and 0.16 (18%) in RPBE. On average rev-vdW-DF2 put the 7 from the gas 0.56 eV (77%) too low, the 5 splittings on the surface 0.29 eV (31%) too low and the 3 recombinations 0.28 eV (22%) too high. In rev-vdW-DF2, 29 differences between them of over 0.2 eV (0.87 on average) were 58% off, and 86% had the right sign. So rev-vdW-DF2 missed our pass mark (0.2 eV and 25%, with differences under 50% off and 85% right in sign). RPBE met it. Trends between faces are barely tested. No measured case had a halogen, a precursor or a large ligand, or was on Mo or a silicide.", "A random 162 steps were searched again on PET-MAD alone, about three times as hard and from another seed. In rev-vdW-DF2 its top was over 0.1 eV lower (about 14% of a typical barrier) in 24, and that much higher in 11. Only 10 of the lower ones were converged saddles that lead to the products, and those were at most 0.5 eV lower.", "As a test of the program alone, VASP made r²SCAN+rVV10 single points on the same structures for 1099 steps of smaller fragments without spin. Its barriers differed from our DFT code's by a mean 0.004 eV (0.6% of their mean size), and by at most 0.03."], "outcome": "The top is a saddle that was converged on DFT's forces, with a negative curvature along its mode. DFT relaxations from its two sides gave the structures before and after it. Those could stop at 0.05 eV/Å, so either may be a shelf and no true minimum.", "top_above_the_reactants_eV": {"rev-vdW-DF2": 0.25, "r²SCAN+rVV10": 0.29, "optB88-vdW": 0.21, "RPBE": 0.23, "range": "0.08 eV, 33% of their mean size (0.08 eV without RPBE)"}, "reaction_energy_eV": {"rev-vdW-DF2": -0.98, "r²SCAN+rVV10": -1.07, "optB88-vdW": -1.02, "RPBE": -1.03, "range": "0.09 eV, 9% of their mean size (0.09 eV without RPBE)", "signs": "agree"}, "rates": {"about": "By transition-state theory, at kT/h over the highest in free energy of the top and the two sides, with no tunnelling, diffusion or count of equivalent paths. Where two fragments meet, a constant is per site, and is to be multiplied by both coverages. The adsorbate's atoms vibrate harmonically on a rigid slab, with imaginary modes and those under 50 cm⁻¹ raised to that, which understates the entropy of what is loosely bound.", "°C": [200, 300, 400], "forward": {"rev-vdW-DF2_zero_point_change_to_the_top_eV": -0.09, "rev-vdW-DF2_prefactor_over_the_top_at_300_°C_per_s": "3.7e+13", "log10_rate_constant_per_s": {"rev-vdW-DF2": [11.7, 12.1, 12.4], "r²SCAN+rVV10": [11.3, 11.8, 12.1], "optB88-vdW": [12.2, 12.5, 12.7], "RPBE": [11.9, 12.3, 12.6], "range": [0.9, 0.7, 0.6], "range_without_RPBE": [0.9, 0.7, 0.6]}}, "backward": {"rev-vdW-DF2_zero_point_change_to_the_top_eV": -0.03, "rev-vdW-DF2_prefactor_over_the_top_at_300_°C_per_s": "5.8e+12", "log10_rate_constant_per_s": {"rev-vdW-DF2": [0.0, 2.3, 3.9], "r²SCAN+rVV10": [-1.4, 1.1, 2.9], "optB88-vdW": [0.0, 2.3, 3.9], "RPBE": [-0.3, 2.0, 3.7], "range": [1.4, 1.2, 1.0], "range_without_RPBE": [1.4, 1.2, 1.0]}}}, "in_rev-vdW-DF2": {"apart": {"COOH*": "O to 1 Ni; C to 1 Ni", "CO*": "C to 1 Ni", "OH*": "O to 1 Ni and 1 Si"}, "along_the_path": {"before": {"eV_against_the_top_on_the_structures_mesh": -0.09, "parting_C2–O3_Å": 1.48, "bonded": "C to 1 Ni; O to 1 Ni"}, "top": {"eV_against_the_top_on_the_structures_mesh": 0.0, "parting_C2–O3_Å": 1.81, "bonded": "C to 1 Ni; O to 1 Ni"}, "after": {"eV_against_the_top_on_the_structures_mesh": -0.45, "parting_C2–O3_Å": 3.37, "bonded": "C to 1 Ni; O to 1 Ni"}}, "at_the_top": {"bonds_to_the_slab_Å": {"C2–Ni(s)": [1.87], "O3–Ni(s)": [1.91]}, "own_bonds_Å": {"O1–C2": 1.17, "O3–H4": 0.98}, "bader_charge_e": -0.52, "bader_charges_e": {"O1": -1.13, "C2": 1.06, "O3": -0.99, "H4": 0.55}, "work_function_eV": {"clean": 4.95, "with_it": 5.18}, "d_band_centre_of_the_bonded_atoms_when_clean_eV": -1.33, "largest_move_of_a_slab_atom_Å": 0.25, "wavenumbers_cm-1": "271i 32 91 165 221 275 334 426 590 932 1886 3607", "structure_Å": "O1 0.00 0.00 2.91; C2 0.33 -0.11 1.79; O3 1.66 -1.33 1.68; H4 1.72 -1.80 2.53; Ni(s) -0.04 0.50 0.06; Ni(s) 2.50 -1.94 0.08"}}, "run_times": ["a search for a fragment's poses with the learned potential PET-MAD (76 atoms): 725 s on 16 vCPUs (AMD EPYC).", "a search for a step's saddles with the learned potential PET-MAD (76 atoms): 894 s on 16 vCPUs (AMD EPYC).", "rev-vdW-DF2 search for a saddle and its ends in our DFT code, with the learned potential PET-MAD choosing the steps, 2 runs (76 atoms): 203 to 679 s each on 16 vCPUs (AMD EPYC, Intel Xeon).", "rev-vdW-DF2 relaxation of a slab in our DFT code (72 atoms): 23 s on 16 vCPUs (AMD EPYC).", "rev-vdW-DF2 single point on a slab in our DFT code, with a search for lower electronic states, 3 runs (72 to 76 atoms): 21 to 372 s each on 16 vCPUs (AMD EPYC, Intel Xeon).", "r²SCAN+rVV10 single point on a slab in our DFT code, with a search for lower electronic states, 2 runs (72 to 76 atoms): 89 to 106 s each on 16 vCPUs (AMD EPYC).", "optB88-vdW single point on a slab in our DFT code, with a search for lower electronic states, 2 runs (72 to 76 atoms): 32 to 39 s each on 16 vCPUs (AMD EPYC).", "RPBE single point on a slab in our DFT code, with a search for lower electronic states, 2 runs (72 to 76 atoms): 26 to 51 s each on 16 vCPUs (AMD EPYC, Intel Xeon).", "searches for saddles and their ends with a learned potential, and not DFT (76 atoms): 15 s on one shared H100.", "rev-vdW-DF2 force constants of an adsorbate by finite differences in our DFT code (76 atoms): 394 s on 16 vCPUs (AMD EPYC)."]}